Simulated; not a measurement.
{"formula": "Na5CaTaP4", "space_group": "Cc", "property": "refractive index and optical absorption", "method": {"name": "r²SCAN by independent particles, moved to HSE06's gap, without excitons, local fields, phonons or spin–orbit coupling", "program": "dft", "known_error": "In our tests on 54 crystals with direct gaps over 1.2 eV, it missed the refractive index measured below the gap by 3% on average, while Abbe numbers were about a quarter too high, and absorption near the edge was often only half the measured."}, "notes": ["The onsets share the error of HSE06's gap. In our tests on 150 semiconductors to which it gave 1 to 4 eV, HSE06 missed the measured gap by 0.3 eV on average, and was up to about 1 eV too narrow in ionic ones.", "The remaining notes are on the crystal's structure and ground state.", "The gap in r²SCAN is typically 20 to 30% too narrow, by our tests."], "structure": {"cell": {"a": 9.205, "b": 15.996, "c": 7.183, "beta": 91.61}, "sites": [["Na", "4a", 0, 0.0338, 0], ["Na", "4a", 0.0094, 0.359, 0.3321], ["Na", "4a", 0.2271, 0.4303, 0.8032], ["Na", "4a", 0.2873, 0.0707, 0.3471], ["Na", "4a", 0.3018, 0.2663, 0.497], ["Ca", "4a", 0.2063, 0.2359, 0.0047], ["Ta", "4a", 0.0067, 0.1661, 0.6107], ["P", "4a", 0.0007, 0.3073, 0.7211], ["P", "4a", 0.01, 0.1711, 0.2793], ["P", "4a", 0.2165, 0.0981, 0.7355], ["P", "4a", 0.2878, 0.401, 0.1976]], "relaxed_in": "r²SCAN", "starting_structure": "a guess, made by putting other elements into another crystal's structure, and relaxing or resizing it with learned potentials"}, "values": {"refractive_index_at_long_wavelengths": 2.52, "electronic_permittivity": 6.37, "refractive_index_at_589_nm": 2.96, "refractive_index_at_589_nm_by_polarisation": {"along b": 2.88, "at 19° from a": 2.95, "at 17° from c": 3.05}, "birefringence_at_long_wavelengths": 0.075, "birefringence_at_589_nm": 0.171, "abbe_number": null, "onset_of_direct_absorption_at_1_per_μm_eV": 2.35, "onset_above_band_gap_eV": 0.26, "onset_of_direct_absorption_at_10_per_μm_eV": 2.56, "direct_absorption_at_589_nm_per_μm": 0, "efficiency_of_an_ideal_solar_cell_0.5_μm_thick_by_direct_absorption_percent": 13.5}, "ground_state": {"method": "r²SCAN", "program": "dft", "energy_above_hull_meV_per_atom": 0, "magnetic_order": "none"}, "notes_on_the_results": {"notes": ["Every transition is moved up by 0.38 eV, which makes the least direct gap 2.30 eV, as in HSE06. The band gap in HSE06 is 2.09 eV, and without phonons nothing is absorbed between the two.", "The transition across r²SCAN's least direct gap, at Γ, is weak: its Kane energy 2|p|²/m is 0.05 eV, as a mean over polarisations. The first transition at that point whose mean Kane energy is 1 eV or more lies 0.89 eV higher.", "The polarisations' onsets lie close together: their spread, from where one reaches 1 per μm to where all do, is 0.04 eV.", "Up to 9 eV, the mean ε₂, smoothed by 0.1 eV, has peaks of 7.8 at 3.1 eV, 7.7 at 3.8 eV and 7.9 at 4.6 eV.", "The mean index rises by 0.6940 from 656 to 486 nm, for an Abbe number of 2.8, which doesn't count, since the crystal absorbs at or near those wavelengths.", "Sunlight (AM1.5G) offers 12.8 mA/cm² above the band gap of 2.09 eV, of which a film 500 nm thick on a mirror, with no reflection at its front, absorbs 8.3 by direct transitions. With only the radiative loss of a perfect absorber with that gap, a film's efficiency would be 13.5%."]}, "run_times": {"this_property": ["HSE06 single point with band energies (22 atoms, 24 k-points, bands at 4 k-points): 56 s on 32 vCPUs (Intel Xeon).", "r²SCAN single point with independent-particle optics (22 atoms, 36 k-points, 205 bands, k·p interpolation between the k-points): 84 s on 4 vCPUs (AMD EPYC).", "r²SCAN single point with independent-particle optics (22 atoms, 36 k-points, 1 k-point for the optics, 58 empty bands): 39 s on 4 vCPUs (AMD EPYC).", "Together these used 38 vCPU-minutes."]}}